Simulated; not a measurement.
{"formula": "CrCo4Al5", "space_group": "P4/mmm", "property": "altermagnetism and spin splitting", "method": {"name": "r²SCAN", "program": "dft", "known_error": "Its classing of a given order agreed with a second analysis for all 137 antiferromagnets in our tests, so it is as sure as the calculated order and structure."}, "notes": ["The remaining notes are on the crystal's structure and ground state.", "r²SCAN puts the magnetic metals Cr, Fe and Co too low in energy beside many of their compounds, so one that has been made can seem unstable, most of all where that element is among its competing phases.", "r²SCAN can give a metal moments that are too large, or that the real one lacks, and can choose the wrong order."], "structure": {"cell": {"a": 2.802, "c": 15.37}, "sites": [["Cr", "1a", 0, 0, 0], ["Co", "2g", 0, 0, 0.2161], ["Co", "2g", 0, 0, 0.4058], ["Al", "1d", 0.5, 0.5, 0.5], ["Al", "2h", 0.5, 0.5, 0.1225], ["Al", "2h", 0.5, 0.5, 0.3114]], "relaxed_in": "r²SCAN", "starting_structure": "a calculated one from the Alexandria database"}, "values": {"is_altermagnet": false, "largest_spin_moment_within_a_sphere_μB": 3.22}, "ground_state": {"method": "r²SCAN", "program": "dft", "energy_above_hull_meV_per_atom": 23, "magnetic_order": "antiferromagnetic"}, "notes_on_the_results": {"notes": ["In the calculated order, spins are opposed in all of the Co1–Co1 pairs at 2.80 Å and in all of the Co2–Co2 pairs at 2.80 Å. An element's sites are numbered as they come in the structure. The real crystal's pattern can be another.", "It isn't an altermagnet, since a translation takes one spin's atoms to the other's, which makes the two spins' bands the same at every k-point. None of the orders that were searched is one."]}}